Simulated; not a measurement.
{"material": "amorphous SiO₂/largely crystalline HfO₂ with an oxide layer of Sm, at 10.9×10¹⁴ cations/cm²", "family": "thinner and thicker dipole layers between amorphous silica and largely crystalline hafnia", "design": {"dopant": "Sm", "codopant": null, "share": 50, "cations": 12}, "added_cations_1e14_per_cm2": {"Sm": 10.88}, "method": "Learned potentials made this structure. NEP89 quenched the two films, and PET-MAD relaxed them, and then, with every mass set to 25 u, melted the middle of the stack at 5000 K, held it at 3200 K for 4.5 ps, cooled it to 1400 K in 9 ps and then to 100 K, and relaxed it. r²SCAN in our DFT code at 500 eV (PAW, Γ point, dipole correction) then relaxed it for up to 12 steps, towards 0.12 eV/Å. Atoms tagged 0 stayed where the potentials put them, and those tagged 2 moved as one body. The undoped stacks' and crystalline oxides' values were calculated beforehand in our DFT code, with the same PAW files. A threshold shift is the vacuum step of a blank, which is the same stack with a layer of HfO₂, less this stack's. The learned potential is poor for open 4f shells, so it melted Y in place of Sm, and only the DFT relaxation tells the two apart. There Sm is trivalent, with its 4f electrons held in the core, so their levels are left out of the gap. The blank's layer has as many cations as this one. What HSE06 adds to the blank is taken from a blank with eight. No cell was tested for whether bonds still join the silica to the hafnia.", "check_against_measurements": "At this dose the method failed its check. With La, Al and Y, mean shifts from the blank were 0.37 V off, where predicting no shift gives 0.29, though the three came out in the measured order. From the stack with no layer, which wasn't the check's zero, they were 0.20 V off. The measured values were interpolated or scaled from other doses, and the other elements and quantities are unchecked at this one. No measured shift was compared for Sm.", "limits": "There is no silicon channel, gate metal or fixed charge, and the layer was put at the interface by hand. The potentials have no explicit long-range electrostatics. PET-MAD's energies favour large dipoles more than r²SCAN's do, so it probably exaggerates differences between layers. The slab's free faces can set its gap. The melt's height is fixed by an assumed volume for each oxide, which the added thickness mostly repeats.", "note": "This is one small glass. Its step scatters from glass to glass by 0.6 to 1.2 V, depending on the layer, so only the mean of many is a prediction. A state's shares are as our DFT code divides it among the atoms, and another division would give other shares.", "caution": "Some of these results are doubtful; see the notes after them.", "zero_of_the_shifts": "The blank only adds HfO₂ to HfO₂, which should shift nothing, yet its vacuum step lies 0.41 ± 0.05 V from that of the stack with no layer, for an unknown cause. So the zero of these shifts is unsure by about that much, and those from the blank were mostly more negative than the measured ones.", "threshold_shift_of_all_cells_V": {"mean": -0.687, "standard_error": 0.083, "cells": 125, "mean_from_the_stack_with_no_layer": -0.275}, "r2SCAN": {"vacuum_step_hafnia_less_silica_eV": -1.104, "slab_gap_eV": 3.245, "highest_filled_state_shares": {"Si": 0.0, "O": 0.92, "Hf": 0.02, "Sm": 0.06}, "lowest_empty_state_shares": {"Si": 0.0, "O": 0.46, "Hf": 0.53, "Sm": 0.0}, "threshold_shift_V": -0.694, "largest_force_left_eV_per_angstrom": 0.265, "dopants": {"Sm": {"effective_coordination_number": 5.28, "oxygen_bond_angstrom": 2.323, "share_of_its_oxygens_on_Si": 0.3, "share_of_its_oxygens_on_Hf": 0.52}}, "Si_O_Si_bridges": 44, "oxygens_on_one_Si": 8, "O_O_bonds": 0}, "structure_from_the_learned_potentials": {"cell_angstrom": [10.5, 10.5, 31.0], "elements": "Si O Si O O O O Si Si Si O Si Si O O O O O Si O O O Si Si O O Si O O Si Si O Si O O O O O Si O O Si O O O O O Si Si O O O O Si Si O O O O O O Si Si O O O O Si O Si O O O Hf Hf O Hf Hf O Hf Hf O O O O O O O O O Hf Hf Hf O O O O O O O Hf Hf Hf Hf O O O O Hf O O O Hf O O Hf O O O O O Hf O O O O O Hf O O O O Hf O Hf Hf Hf Hf O O O O O Hf O Sm O Sm Sm Sm O Sm Sm O O O O O O O O O O O Sm O Sm Sm Sm Sm O O O Sm", "tags": "111110010000110110011101010101100001001110000101001011000001110010111011222111211211211111222111121211121212111112122212112122121112111112111221111111111111111111111111111111", "positions_angstrom": [[7.248, 6.904, 9.97], [0.763, 0.951, 12.508], [1.319, 4.139, 10.585], [3.376, 1.457, 12.211], [7.265, 0.327, 9.942], [4.228, 0.771, 6.09], [3.615, 0.023, 8.445], [10.328, 6.484, 10.196], [8.544, 1.323, 6.206], [1.654, 8.799, 6.711], [7.317, 7.693, 6.188], [6.32, 3.353, 6.243], [5.068, 6.26, 11.934], [7.062, 3.235, 10.32], [10.498, 6.438, 8.632], [6.654, 6.114, 11.302], [8.803, 6.926, 10.536], [3.289, 8.769, 6.542], [4.272, 9.977, 7.06], [6.646, 8.382, 10.096], [2.249, 2.473, 14.305], [10.336, 9.353, 11.889], [1.027, 1.058, 5.922], [5.796, 3.08, 9.295], [3.034, 5.487, 8.107], [4.755, 2.037, 9.984], [7.544, 6.204, 6.83], [0.937, 7.38, 10.909], [8.376, 9.32, 8.071], [4.76, 1.294, 11.429], [7.317, 2.741, 11.893], [3.107, 3.1, 7.217], [0.102, 6.146, 7.052], [7.594, 2.522, 5.658], [7.888, 10.376, 5.791], [8.599, 1.827, 12.021], [9.104, 5.886, 6.523], [1.35, 9.315, 8.252], [1.996, 2.04, 12.778], [9.845, 0.311, 9.91], [10.438, 4.984, 10.825], [2.081, 4.222, 7.752], [1.308, 1.248, 7.527], [0.946, 4.78, 6.744], [2.177, 1.953, 5.144], [1.388, 3.22, 11.871], [8.712, 1.345, 7.851], [6.623, 9.742, 10.988], [7.343, 9.203, 6.791], [6.665, 4.953, 6.25], [10.336, 7.014, 13.313], [1.139, 9.95, 5.664], [7.357, 9.651, 12.428], [3.793, 5.47, 9.58], [8.544, 0.18, 8.975], [5.803, 9.532, 7.182], [6.145, 2.661, 7.721], [0.892, 7.412, 6.402], [7.179, 6.339, 8.409], [7.451, 3.894, 13.044], [1.314, 3.574, 9.061], [0.439, 0.142, 11.08], [2.012, 0.276, 8.639], [4.918, 3.121, 5.406], [4.918, 7.428, 13.044], [10.025, 1.533, 5.562], [1.784, 0.466, 10.225], [0.702, 8.018, 12.422], [5.041, 4.5, 9.27], [3.613, 2.255, 5.916], [4.395, 6.697, 10.448], [5.09, 10.218, 11.236], [2.046, 9.567, 24.008], [9.052, 7.895, 25.138], [0.313, 5.459, 23.529], [0.27, 6.155, 21.648], [9.091, 2.585, 22.989], [0.191, 5.38, 18.954], [9.061, 4.469, 24.035], [3.909, 4.496, 20.0], [5.651, 7.251, 21.084], [7.303, 6.65, 25.266], [10.345, 3.404, 19.137], [7.091, 1.039, 22.724], [5.55, 1.503, 24.712], [2.244, 8.088, 16.814], [5.847, 4.915, 20.058], [2.823, 5.539, 15.105], [8.976, 9.33, 21.04], [3.656, 2.7, 19.09], [3.793, 0.168, 24.545], [7.294, 0.167, 24.556], [5.549, 7.904, 25.131], [2.096, 5.464, 19.77], [3.814, 3.72, 22.112], [0.107, 0.443, 18.98], [8.808, 5.671, 19.699], [3.804, 9.09, 25.848], [7.372, 6.443, 21.644], [9.053, 1.499, 24.728], [0.101, 0.251, 20.975], [1.508, 2.054, 18.725], [3.677, 7.156, 17.902], [3.813, 5.462, 23.528], [3.823, 6.342, 21.494], [2.052, 1.503, 24.71], [6.264, 1.846, 20.144], [2.041, 6.996, 23.331], [7.305, 0.146, 20.692], [3.869, 1.29, 22.79], [8.922, 1.656, 21.036], [0.225, 5.785, 17.07], [2.063, 2.493, 22.789], [5.563, 4.476, 24.025], [8.95, 1.656, 15.273], [0.292, 0.165, 24.555], [5.543, 6.996, 23.325], [3.802, 6.648, 25.268], [7.574, 10.238, 18.72], [0.298, 9.085, 25.856], [4.779, 2.44, 16.246], [6.357, 8.976, 17.626], [7.292, 9.088, 25.856], [5.455, 7.5, 19.051], [2.062, 4.473, 24.026], [0.303, 6.644, 25.275], [7.358, 3.605, 22.333], [7.318, 5.46, 23.528], [0.284, 3.572, 22.5], [2.838, 8.18, 19.432], [7.638, 7.376, 17.345], [5.551, 9.568, 23.996], [5.387, 2.026, 18.178], [1.246, 9.187, 21.339], [1.239, 9.098, 18.294], [9.174, 7.275, 21.084], [5.539, 2.506, 22.954], [2.048, 7.899, 25.136], [1.657, 1.763, 20.852], [1.589, 2.983, 17.026], [0.255, 1.105, 22.82], [9.055, 6.992, 23.33], [9.046, 9.563, 24.01], [1.912, 7.327, 21.068], [2.166, 0.344, 17.679], [9.327, 7.361, 15.8], [6.097, 9.145, 21.144], [3.211, 7.771, 14.662], [4.426, 4.178, 14.667], [7.845, 3.515, 15.257], [7.102, 3.288, 17.902], [3.435, 0.78, 15.935], [6.409, 5.611, 17.728], [4.985, 7.702, 16.51], [7.081, 9.82, 16.01], [4.669, 4.872, 12.601], [9.546, 9.415, 14.992], [5.925, 1.955, 12.351], [4.995, 0.151, 17.751], [2.018, 8.51, 13.114], [6.177, 4.852, 15.701], [9.413, 4.888, 14.85], [4.23, 9.72, 14.761], [7.663, 7.174, 14.299], [9.16, 0.321, 13.49], [10.1, 8.798, 17.37], [7.966, 3.493, 19.949], [1.017, 4.372, 15.539], [9.031, 0.091, 16.818], [6.266, 8.806, 14.208], [0.288, 7.488, 19.626], [4.162, 5.254, 18.065], [2.657, 5.0, 10.628], [8.499, 5.87, 12.93]]}, "structure_after_r2SCAN": {"cell_angstrom": [10.5, 10.5, 31.0], "elements": "Si O Si O O O O Si Si Si O Si Si O O O O O Si O O O Si Si O O Si O O Si Si O Si O O O O O Si O O Si O O O O O Si Si O O O O Si Si O O O O O O Si Si O O O O Si O Si O O O Hf Hf O Hf Hf O Hf Hf O O O O O O O O O Hf Hf Hf O O O O O O O Hf Hf Hf Hf O O O O Hf O O O Hf O O Hf O O O O O Hf O O O O O Hf O O O O Hf O Hf Hf Hf Hf O O O O O Hf O Sm O Sm Sm Sm O Sm Sm O O O O O O O O O O O Sm O Sm Sm Sm Sm O O O Sm", "tags": "111110010000110110011101010101100001001110000101001011000001110010111011222111211211211111222111121211121212111112122212112122121112111112111221111111111111111111111111111111", "positions_angstrom": [[7.269, 6.941, 9.934], [0.684, 0.986, 12.45], [1.301, 4.184, 10.587], [3.267, 1.378, 12.032], [7.209, 0.362, 9.856], [4.228, 0.771, 6.09], [3.615, 0.023, 8.445], [10.318, 6.519, 10.172], [8.544, 1.323, 6.206], [1.654, 8.799, 6.711], [7.317, 7.693, 6.188], [6.32, 3.353, 6.243], [5.103, 6.205, 11.794], [7.034, 3.189, 10.375], [10.498, 6.438, 8.632], [6.694, 6.112, 11.223], [8.821, 7.027, 10.497], [3.289, 8.769, 6.542], [4.272, 9.977, 7.06], [6.609, 8.391, 10.002], [2.341, 2.382, 14.193], [10.337, 9.306, 11.85], [1.027, 1.058, 5.922], [5.793, 3.063, 9.3], [3.034, 5.487, 8.107], [4.739, 2.001, 9.922], [7.544, 6.204, 6.83], [0.979, 7.406, 10.774], [8.376, 9.32, 8.071], [4.693, 1.253, 11.358], [7.156, 2.795, 11.994], [3.107, 3.1, 7.217], [0.102, 6.146, 7.052], [7.594, 2.522, 5.658], [7.888, 10.376, 5.791], [8.428, 1.945, 12.428], [9.104, 5.886, 6.523], [1.35, 9.315, 8.252], [1.966, 2.002, 12.69], [9.764, 0.36, 9.986], [10.408, 5.029, 10.842], [2.081, 4.222, 7.752], [1.308, 1.248, 7.527], [0.946, 4.78, 6.744], [2.177, 1.953, 5.144], [1.382, 3.271, 11.884], [8.712, 1.345, 7.851], [6.593, 9.752, 10.881], [7.343, 9.203, 6.791], [6.665, 4.953, 6.25], [10.795, 7.008, 13.324], [1.139, 9.95, 5.664], [7.378, 9.655, 12.271], [3.784, 5.47, 9.566], [8.544, 0.18, 8.975], [5.803, 9.532, 7.182], [6.145, 2.661, 7.721], [0.892, 7.412, 6.402], [7.179, 6.339, 8.409], [7.142, 4.028, 13.081], [1.31, 3.591, 9.073], [0.415, 0.127, 11.076], [2.012, 0.276, 8.639], [4.918, 3.121, 5.406], [4.989, 7.26, 13.014], [10.025, 1.533, 5.562], [1.726, 0.471, 10.198], [0.89, 8.071, 12.266], [5.021, 4.476, 9.274], [3.613, 2.255, 5.916], [4.416, 6.727, 10.358], [5.063, 10.19, 11.18], [2.443, 9.507, 23.76], [9.449, 7.836, 24.89], [0.71, 5.399, 23.282], [0.624, 6.105, 21.42], [9.499, 2.539, 22.785], [0.594, 5.334, 18.72], [9.459, 4.41, 23.787], [4.311, 4.475, 19.74], [6.042, 7.148, 20.812], [7.7, 6.591, 25.018], [10.716, 3.366, 18.939], [7.502, 0.954, 22.493], [5.948, 1.444, 24.464], [2.556, 8.094, 16.73], [6.214, 5.048, 19.906], [3.053, 5.563, 14.964], [9.364, 9.302, 20.731], [4.126, 2.674, 18.848], [4.19, 0.108, 24.297], [7.692, 0.108, 24.309], [5.947, 7.844, 24.884], [2.448, 5.284, 19.645], [4.216, 3.656, 21.866], [0.47, 0.556, 18.817], [9.169, 5.685, 19.37], [4.202, 9.03, 25.6], [7.792, 6.407, 21.408], [9.45, 1.44, 24.48], [0.475, 0.245, 20.758], [1.954, 2.072, 18.591], [4.165, 7.215, 17.602], [4.21, 5.403, 23.28], [4.213, 6.279, 21.278], [2.449, 1.444, 24.462], [6.511, 1.862, 20.174], [2.438, 6.937, 23.083], [7.649, 0.123, 20.538], [4.254, 1.207, 22.538], [9.31, 1.593, 20.852], [0.545, 5.727, 16.853], [2.484, 2.458, 22.569], [5.96, 4.416, 23.777], [9.568, 1.766, 15.252], [0.689, 0.106, 24.307], [5.94, 6.936, 23.078], [4.2, 6.589, 25.021], [7.761, 10.584, 18.487], [0.695, 9.026, 25.609], [5.349, 2.435, 16.051], [6.769, 9.117, 17.333], [7.689, 9.029, 25.609], [5.918, 7.598, 18.772], [2.459, 4.414, 23.779], [0.7, 6.585, 25.027], [7.767, 3.55, 22.13], [7.715, 5.4, 23.28], [0.68, 3.52, 22.261], [3.325, 7.987, 19.252], [8.09, 7.604, 17.191], [5.949, 9.509, 23.748], [5.862, 1.903, 18.018], [1.675, 9.164, 20.818], [1.679, 9.065, 18.302], [9.558, 7.244, 20.82], [5.928, 2.424, 22.618], [2.446, 7.839, 24.889], [2.078, 1.745, 20.663], [2.078, 2.941, 16.856], [0.666, 1.054, 22.59], [9.453, 6.933, 23.082], [9.443, 9.503, 23.763], [2.32, 7.21, 20.844], [2.578, 0.328, 17.688], [9.836, 7.495, 15.676], [6.534, 9.062, 20.914], [3.105, 7.859, 14.432], [4.826, 4.333, 14.506], [7.978, 3.295, 15.174], [7.513, 3.182, 17.724], [3.629, 0.949, 15.787], [7.001, 5.712, 17.637], [5.425, 7.906, 16.228], [7.599, 9.978, 15.681], [4.635, 4.785, 12.303], [10.437, 9.562, 15.036], [5.77, 1.956, 12.356], [5.295, 0.114, 17.48], [2.263, 8.738, 12.634], [6.578, 5.069, 15.606], [9.537, 4.79, 14.678], [4.259, 9.781, 14.566], [8.133, 7.491, 14.112], [9.169, 0.133, 13.619], [10.489, 8.827, 17.472], [8.419, 3.467, 19.773], [1.223, 4.234, 15.261], [9.612, 0.271, 16.874], [6.286, 8.802, 14.102], [0.73, 7.341, 19.415], [4.561, 5.323, 17.874], [2.601, 5.094, 10.605], [8.667, 5.832, 12.901]]}, "notes_on_the_results": {"known_limit": "Where our DFT code holds a lanthanide's 4f shell in the core, it uses pslibrary's PAW files with an added f projector. That projector was set by agreement with VASP, so a repeat in VASP isn't wholly independent. "}, "run_times": ["melt and quench of 2 cells with the learned potential PET-MAD, 64 runs (174 atoms): 2,109 to 6,602 s each on 4 vCPUs (AMD EPYC, Intel Xeon).", "r²SCAN relaxation in our DFT code, 126 runs (174 atoms): 210 to 1,578 s each on 16 vCPUs (AMD EPYC, Intel Xeon).", "HSE06 single point in our DFT code, 4 runs (174 atoms): 785 to 1,140 s each on 16 vCPUs (AMD EPYC, Intel Xeon)."]}